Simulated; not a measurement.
{"formula": "Ca4PdAu", "space_group": "P4/mmm", "property": "electric field gradients and quadrupole couplings", "method": {"name": "r²SCAN", "program": "our DFT code", "known_error": "These runs use's own PAW data, which differ from the ground state's."}, "notes": ["The gradients are for atoms at rest. Vzz is the tensor's principal value of largest size. A coupling is the size of eQVzz/h, for the isotope's tabulated quadrupole moment Q (Stone, IAEA, INDC(NDS)-0833, 2021).", "Spin–orbit coupling is left out, which can move the gradients at and beside Au. In our tests it moved some heavy elements' by next to nothing, and Bi's in Bi₂Se₃ by over half."], "caution": "Some of these results are doubtful; see the notes after them.", "values": {"sites": {"Ca": {"Vzz_1e21_V_per_m2": -0.17, "asymmetry": 0.99, "isotope": "43Ca", "quadrupole_coupling_size_MHz": 0.163, "highest_NQR_line_MHz": 0.031}, "Pd": {"Vzz_1e21_V_per_m2": 0.35, "asymmetry": 0.0, "isotope": "105Pd", "quadrupole_coupling_size_MHz": 5.59, "highest_NQR_line_MHz": 1.68}, "Au": {"Vzz_1e21_V_per_m2": -3.37, "asymmetry": 0.0, "Vzz_axis": "along c", "isotope": "197Au", "quadrupole_coupling_size_MHz": 44.5, "highest_NQR_line_MHz": 22.3}}}, "structure": {"cell": {"a": 5.021, "c": 7.122}, "sites": [["Ca", "4i", 0, 0.5, 0.2464], ["Pd", "1a", 0, 0, 0], ["Au", "1d", 0.5, 0.5, 0.5]], "relaxed_in": "r²SCAN", "starting_structure": "a calculated one from the Alexandria database"}, "ground_state": {"method": "r²SCAN", "program": "our DFT code", "energy_above_hull_meV_per_atom": 55, "magnetic_order": "none"}, "notes_on_the_results": {"notes": ["By Löwdin's projections in our DFT code, Au's d orbitals hold 9.68 electrons, and dxy + dx²−y² − (dxz + dyz)/2 − dz² is 0.00, with z along the axis of Vzz. These counts move charge from anions to cations, so they compare only between sites with like neighbours, and to about 0.03 electron. A positive imbalance makes Vzz more positive, but uneven p orbitals, which aren't counted, often outweigh it.", "The gradient at Pd is what is left of large parts that cancel. In our repeats of gradients over 0.3 × 10²¹ V/m² that passed our other checks, our DFT code's and VASP's sizes differed by over a quarter at 3 of 36 sites of Pd.", "The gradient at Au is less sure than the known error says. Those of linear gold(I) were 11 to 38% too small, and those of square-planar gold(III) up to 1.9 mm/s off, most of all where the measured one is near zero.", "At Ca and Pd, a coarser mesh of k-points may change the gradient by up to a quarter, or by 0.04 × 10²¹ V/m² where it is small.", "Where the asymmetry is near 1, Vzz's sign and axis say little.", "The remaining notes are on the crystal's structure and ground state.", "Another structure of this formula, one from Alexandria in space group C2/c, lies 37 meV per atom below the crystal."]}, "run_times": {"this_property": ["Our DFT code, r²SCAN single point with electric field gradients (6 atoms, 2,048 k-points): 2.1 min on 4 vCPUs (Intel Xeon).", "Our DFT code, r²SCAN single point with electric field gradients on a coarser k-mesh as a check (6 atoms, 972 k-points): 15 s on 4 vCPUs (Intel Xeon).", "Our DFT code, r²SCAN single point (6 atoms, 490 k-points): 21 s on 4 vCPUs (Intel Xeon).", "Together these used 11 vCPU-minutes."]}}